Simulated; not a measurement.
{"material": "AlN with Ca on 8.33% of the cation sites and Sn on 8.33% of the cation sites, stress-free", "series": ["AlN with 4 Ca on cation sites and 4 X on cation sites, in a cell of 48 formula units, stress-free: the element X changes", "AlN with 4 X on cation sites and 4 Sn on cation sites, in a cell of 48 formula units, stress-free: the element X changes", "AlN with n Ca on cation sites and n Sn on cation sites, in a cell of 48 formula units, stress-free: the number n changes"], "method": "Plane-wave PAW DFT in our DFT code, with static nuclei, in a neutral periodic cell of 48 formula units, Al40Ca4Sn4N48. Structures were searched with the learned potential PET-MAD, which also proposed the steps, and relaxed on r²SCAN+rVV10's forces at the k-point (¼, ¼, ¼). Values in r²SCAN, PBEsol and LDA are each relaxed again in that functional, on its own lattice, and HSE06's are single points on the r²SCAN+rVV10 structures. Energies, gaps and charges are taken on four k-points that include Γ, after a search for lower electronic states, which also tries spin in the main method, and in the others if the gap is narrow. A gap is between the last filled and the first empty level there, a defect's included. The smooth cutoff is centred at 570 eV, or 510 eV in HSE06. The cell's size and c/a are free, and it keeps its hexagonal shape. The cations are in one fixed quasi-random arrangement. Coordinations are Hoppe's effective ones, with their weighted bond lengths. The dopants' and vacancies' sites aren't searched again in the reversed state, so it can differ in energy. Uniform reversal is a climbing elastic band on which the columns of atoms along c are held in step. The atoms are otherwise free. A barrier is its top over the starting state. That top wasn't tested for a second unstable direction, so a lower way may lie beside it. The polarisation is half the charge that a reversal moves along c, by Berry phases. Those phases, and the images' and the reversed state's energies, are at (¼, ¼, ¼). The steepest slope is the field along c at which the band's own path would run downhill throughout. Nothing is relaxed in a field, so it only estimates the intrinsic coercive field. Real films switch by nuclei and moving walls, at lower fields. The free path holds no atoms, and its barrier depends on the cell's size. It was searched with PET-MAD, on which its way between the saddles rests. The other methods have only the saddle that is highest in the main one.", "known_errors": ["The checks against measurements give mean differences, for r²SCAN+rVV10 unless another method is named. Our marks were set beforehand. A value's is in brackets, and changes between compositions or stresses have to be within 50% of their size, with 80% going the right way.", "The polarisation, against the remanent one of AlScN, AlBN, AlYN, AlGdN, GaScN and ZnMgO films: 7% off on 15 values (mark 10%); the changes are 37% off; 6 of 6 go the right way. This met our marks.", "The steepest slope of a uniform reversal's energy against its polarisation, in stress-free cells, against alloy films' coercive fields: 4.0 times as large on 9 values (mark 50%). This missed our marks. In clamped AlScN it's 6 times. Films switch by nuclei and moving walls.", "That slope's relative changes, against those of coercive fields: the changes are 39% off; 12 of 14 go the right way. This met our marks.", "Barriers have no measured values. Other dopants weren't checked, nor the effects of vacancies.", "VASP's r²SCAN+rVV10 differs by 1% on 6 barriers (of 228 meV per formula unit on average).", "In undoped crystals, on 24 barriers (of 409 meV per formula unit on average), the differences from the RPA are 3% for r²SCAN+rVV10, 4% for r²SCAN, 8% for PBEsol, 4% for LDA and 2% for HSE06.", "The free path is searched twice, the second time harder, and the lower sound one is kept. ", "Our DFT code warns that the Berry phases' mesh is coarse, but 2×2×4 k-points changed 7 polarisations by 0.2% at most.", "Another quasi-random arrangement of the dopants changed 12 uniform barriers by 4% on average, and 19 meV per formula unit at most."], "starting_state": {"r²SCAN+rVV10": {"a_A": 3.19, "c_A": 5.09, "c_over_a": 1.596, "mean_u": 0.383, "least_and_most_buckling_of_a_column_A": [0.3, 0.7], "volume_per_cation_site_A3": 22.43, "by_element": {"Al": {"coordination": 3.9, "bond_A": 1.9, "bader_charge_e": 2.49}, "Ca": {"coordination": 4.0, "bond_A": 2.24, "bader_charge_e": 1.43}, "Sn": {"coordination": 4.1, "bond_A": 2.059, "bader_charge_e": 2.04}, "N": {"coordination": 3.7, "bond_A": 1.917, "bader_charge_e": -2.37}}}, "gap_eV": {"r²SCAN+rVV10": 2.46, "HSE06": 3.32}}, "uniform_reversal": {"by the layered hexagonal structure": {"motion": "Each buckled layer flattens, and buckles the other way.", "barrier_meV_per_formula_unit": {"r²SCAN+rVV10": 241.9, "r²SCAN": 251.9, "PBEsol": 203.8, "LDA": 201.5, "HSE06": 241.5}, "polarisation_uC_per_cm2": {"r²SCAN+rVV10": 127.1, "r²SCAN": 126.8, "PBEsol": 126.3, "LDA": 128.2}, "steepest_slope_as_a_field_there_and_back_MV_per_cm": {"r²SCAN+rVV10": [28.9, 27.9], "r²SCAN": [30.0, 28.6], "PBEsol": [25.0, 24.0], "LDA": [25.3, 24.3]}, "reversed_state's_energy_meV_per_formula_unit": {"r²SCAN+rVV10": 6.4, "r²SCAN": 6.3, "PBEsol": 5.7, "LDA": 5.5}, "r²SCAN+rVV10": {"anions'_mean_travel_against_the_cations_A": 1.19, "effective_charge_of_an_anion_over_that_travel_e": -2.99, "images": {"charge_switched_uC_per_cm2": [0.0, 7.2, 17.5, 33.6, 57.1, 89.8, 133.5, 168.9, 198.2, 219.9, 235.3, 246.3, 254.2], "energy_meV_per_formula_unit": [0.0, 15.4, 55.9, 118.0, 185.0, 230.9, 242.1, 229.7, 183.8, 120.7, 62.0, 21.6, 6.4], "largest_force_left_eV_per_A": 0.03}}, "top": {"r²SCAN+rVV10": {"a_A": 3.376, "c_A": 4.299, "c_over_a": 1.274, "mean_u": 0.5059, "least_and_most_buckling_of_a_column_A": [-0.03, -0.01], "volume_per_cation_site_A3": 21.21, "by_element": {"Al": {"coordination": 4.4, "bond_A": 1.957, "bader_charge_e": 2.51}, "Ca": {"coordination": 4.9, "bond_A": 2.223, "bader_charge_e": 1.39}, "Sn": {"coordination": 4.8, "bond_A": 2.086, "bader_charge_e": 2.16}, "N": {"coordination": 4.3, "bond_A": 1.977, "bader_charge_e": -2.39}}}, "gap_eV": {"r²SCAN+rVV10": 2.41, "HSE06": 3.19}}}}, "lowest_free_path_found": {"search": "PET-MAD relaxed 10 paths, towards 1 reversed state. The one that was kept, by its r²SCAN+rVV10 top, began as the route by the layered hexagonal structure, taken by single columns. It has 20 high summits in PET-MAD, of which r²SCAN+rVV10 refined 1.", "barrier_meV_per_formula_unit": {"r²SCAN+rVV10": 77.9, "r²SCAN": 74.9, "PBEsol": 75.1, "LDA": 78.2, "HSE06": 74.0}, "r²SCAN+rVV10": {"barrier_eV_per_cell": 3.74, "barrier_over_the_lowest_uniform_one": 0.32, "columns_at_the_top": {"under a fifth of the way": 7, "on their way": 1, "over four fifths of the way": 16}}, "top": {"r²SCAN+rVV10": {"a_A": 3.206, "c_A": 5.12, "c_over_a": 1.597, "mean_u": 0.5397, "least_and_most_buckling_of_a_column_A": [-0.71, 0.71], "volume_per_cation_site_A3": 22.78, "by_element": {"Al": {"coordination": 3.9, "bond_A": 1.895, "bader_charge_e": 2.49}, "Ca": {"coordination": 3.9, "bond_A": 2.252, "bader_charge_e": 1.44}, "Sn": {"coordination": 4.0, "bond_A": 2.053, "bader_charge_e": 2.06}, "N": {"coordination": 3.7, "bond_A": 1.912, "bader_charge_e": -2.37}}}, "gap_eV": {"r²SCAN+rVV10": 2.51, "HSE06": 3.38}}}, "changes": {"from": "AlN, stress-free", "the barrier to uniform reversal by the layered hexagonal structure, in meV per formula unit": {"r²SCAN+rVV10": 15.7, "r²SCAN": 17.1, "PBEsol": 9.3, "LDA": 7.4, "HSE06": 17.9, "methods_agree_on_the_sign": "yes"}, "the barrier on the lowest free path found, in meV per formula unit": {"r²SCAN+rVV10": -17.1, "r²SCAN": -16.5, "PBEsol": -17.4, "LDA": -17.8, "HSE06": -18.0, "methods_agree_on_the_sign": "yes"}, "the polarisation that reverses by the layered hexagonal structure, in μC/cm²": {"r²SCAN+rVV10": -7.9, "r²SCAN": -7.9, "PBEsol": -7.5, "LDA": -7.8, "methods_agree_on_the_sign": "yes"}}, "r²SCAN+rVV10_structure_at_the_top_by_the_layered_hexagonal_structure": {"cell_A": [[10.127, 0.0, 0.0], [0.0, 11.693, 0.0], [0.0, 0.0, 8.598]], "fractional_positions": {"Al": "0.0015 0.0003 0.9694; 0.1630 0.2451 0.9708; 0.9995 0.1639 0.2180; 0.1614 0.4096 0.2104; 0.9953 0.0009 0.4690; 0.1605 0.2482 0.4681; 0.9986 0.1650 0.7206; 0.1540 0.4050 0.7288; 0.0033 0.5021 0.9598; 0.1550 0.7581 0.9594; 0.0014 0.6677 0.2180; 0.1615 0.9218 0.2188; 0.9993 0.5020 0.4793; 0.1517 0.7557 0.4791; 0.9967 0.6664 0.7206; 0.1580 0.9228 0.7187; 0.3280 0.9978 0.9692; 0.4992 0.2472 0.9709; 0.3306 0.1689 0.2150; 0.5010 0.4090 0.2141; 0.5013 0.2454 0.4672; 0.3294 0.1645 0.7236; 0.3292 0.4926 0.9616; 0.5022 0.7531 0.9519; 0.4997 0.9230 0.2193; 0.5115 0.7559 0.4873; 0.5048 0.9224 0.7186; 0.8341 0.2501 0.9588; 0.6665 0.1663 0.2215; 0.6733 0.9985 0.4698; 0.8338 0.2452 0.4797; 0.6667 0.1630 0.7173; 0.8393 0.4170 0.7188; 0.6690 0.5012 0.9548; 0.8431 0.7511 0.9594; 0.8388 0.9197 0.2194; 0.6731 0.5014 0.4840; 0.8412 0.7548 0.4793; 0.6792 0.6722 0.7188; 0.8381 0.9189 0.7190", "Ca": "0.3317 0.0033 0.4701; 0.5070 0.4069 0.7222; 0.3287 0.6718 0.7193; 0.6694 0.0013 0.9700", "Sn": "0.3283 0.6691 0.2160; 0.3288 0.4895 0.4805; 0.8386 0.4127 0.2195; 0.6725 0.6714 0.2198", "N": "0.9987 0.0044 0.2216; 0.1598 0.2482 0.2165; 0.9988 0.1656 0.4740; 0.1482 0.4092 0.4701; 0.9970 0.0051 0.7228; 0.1603 0.2450 0.7281; 0.9952 0.1664 0.9707; 0.1608 0.4130 0.9749; 0.0094 0.5060 0.2222; 0.1531 0.7568 0.2185; 0.9985 0.6625 0.4748; 0.1433 0.9104 0.4691; 0.0002 0.4993 0.7233; 0.1407 0.7633 0.7258; 0.9991 0.6626 0.9698; 0.1615 0.9192 0.9756; 0.3305 0.0023 0.2067; 0.5000 0.2459 0.2207; 0.3290 0.1930 0.4693; 0.5150 0.4136 0.4550; 0.3270 0.9991 0.7373; 0.4990 0.2228 0.7234; 0.3300 0.1699 0.9758; 0.5004 0.4193 0.9866; 0.3283 0.4867 0.2212; 0.5023 0.7594 0.2248; 0.3307 0.6751 0.4631; 0.5193 0.9105 0.4735; 0.3087 0.4834 0.7270; 0.5249 0.7579 0.7205; 0.3319 0.6630 0.9790; 0.4814 0.9073 0.9708; 0.6707 0.0007 0.2365; 0.8360 0.2409 0.2281; 0.6687 0.1687 0.4691; 0.8361 0.4166 0.4768; 0.6753 0.0013 0.7065; 0.8338 0.2523 0.7170; 0.6696 0.1899 0.9754; 0.8385 0.4178 0.9670; 0.6631 0.4972 0.2207; 0.8470 0.7549 0.2271; 0.6739 0.6656 0.4749; 0.8377 0.9158 0.4713; 0.6911 0.5122 0.7237; 0.8383 0.7526 0.7178; 0.6727 0.6688 0.9685; 0.8560 0.9053 0.9733"}}, "run_times": ["one route's r²SCAN+rVV10 relaxations and elastic bands in our DFT code, with starts and steps from PET-MAD (96 atoms): 572 s on 8 vCPUs (AMD EPYC 9755).", "a search for paths with PET-MAD, and its r²SCAN+rVV10 saddles in our DFT code, 2 runs (96 atoms): 1,982 to 7,256 s each on 16 vCPUs (AMD EPYC 9755, Intel Xeon 6975P-C).", "r²SCAN+rVV10 single points in our DFT code, with a search for lower electronic states and Bader charges (96 atoms): 436 s on 8 vCPUs (AMD EPYC 9755).", "the phases, bands and saddle relaxed again in r²SCAN, in our DFT code, with steps from PET-MAD (96 atoms): 388 s on 8 vCPUs (AMD EPYC 9755).", "r²SCAN single points in our DFT code, with a search for lower electronic states (96 atoms): 105 s on 8 vCPUs (AMD EPYC 9755).", "the phases, bands and saddle relaxed again in PBEsol, in our DFT code, with steps from PET-MAD (96 atoms): 397 s on 8 vCPUs (AMD EPYC 9755).", "PBEsol single points in our DFT code, with a search for lower electronic states (96 atoms): 107 s on 8 vCPUs (AMD EPYC 9755).", "the phases, bands and saddle relaxed again in LDA, in our DFT code, with steps from PET-MAD (96 atoms): 319 s on 8 vCPUs (AMD EPYC 9755).", "LDA single points in our DFT code, with a search for lower electronic states (96 atoms): 64 s on 8 vCPUs (AMD EPYC 9755).", "HSE06 single points in our DFT code, with a search for lower electronic states (96 atoms): 32 s on one H100.", "r²SCAN+rVV10 single points in our DFT code, with a search for lower electronic states and Berry phases (96 atoms): 160 s on 8 vCPUs (AMD EPYC 9755).", "r²SCAN single points in our DFT code, with a search for lower electronic states and Berry phases (96 atoms): 158 s on 8 vCPUs (AMD EPYC 9755).", "PBEsol single points in our DFT code, with a search for lower electronic states and Berry phases (96 atoms): 122 s on 8 vCPUs (AMD EPYC 9755).", "LDA single points in our DFT code, with a search for lower electronic states and Berry phases (96 atoms): 82 s on 8 vCPUs (AMD EPYC 9755)."]}